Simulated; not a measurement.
{"formula": "MnTa2NbS8", "space_group": "Pmm2", "property": "electric field gradients and quadrupole couplings", "method": {"name": "r²SCAN+rVV10", "program": "dft", "known_error": "In our tests on 74 crystals, none a known magnet or with a U, 83 quadrupole couplings lay typically 10% from the measured ones, but small ones can be far off, and in four salts with nearly degenerate d orbitals Fe's Mössbauer splittings were mostly 1.6 to 3 times too large."}, "notes": ["The gradients are for atoms at rest. Vzz is the tensor's principal value of largest size. A coupling is the size of eQVzz/h, for the isotope's tabulated quadrupole moment Q (Stone, IAEA, INDC(NDS)-0833, 2021). A site's number counts its element's sites in the structure's order.", "Spin–orbit coupling is left out, which can move the gradients at and beside Ta. In our tests it moved some heavy elements' by next to nothing, and Bi's in Bi₂Se₃ by over half.", "The gradients are those of the magnetic state, whose order, uneven filling of the orbitals or slight distortion can give a site a gradient or an asymmetry that the structure's symmetry forbids. Where it makes a site's atoms differ, the largest is given. An NQR line leaves out the hyperfine field of that order, which would split it.", "The remaining notes are on the crystal's structure and ground state.", "Without a U, r²SCAN+rVV10 can turn an insulating sulfide or selenide with moments into a metal, as r²SCAN did GaV₄S₈ in our tests, though most such metals had no gap in HSE06 either.", "r²SCAN+rVV10 can give a metal moments that are too large, or that the real one lacks, and can choose the wrong order."], "caution": "The crystal's structure or ground state is in some doubt; see the notes after the results.", "values": {"sites": {"Mn": {"Vzz_1e21_V_per_m2": -3.08, "asymmetry": 0.04, "isotope": "55Mn", "quadrupole_coupling_size_MHz": 24.6, "highest_NQR_line_MHz": 7.36}, "Ta1": {"Vzz_1e21_V_per_m2": -19.6, "asymmetry": 0.69, "isotope": "181Ta", "quadrupole_coupling_size_MHz": 1504, "highest_NQR_line_MHz": 306}, "Ta2": {"Vzz_1e21_V_per_m2": -14.4, "asymmetry": 0.52, "isotope": "181Ta", "quadrupole_coupling_size_MHz": 1102, "highest_NQR_line_MHz": 230}, "Nb": {"Vzz_1e21_V_per_m2": -7.71, "asymmetry": 0.69, "Vzz_axis": "along b", "isotope": "93Nb", "quadrupole_coupling_size_MHz": 59.7, "highest_NQR_line_MHz": 9.55}, "S1": {"Vzz_1e21_V_per_m2": 8.05, "asymmetry": 0.44, "isotope": "33S", "quadrupole_coupling_size_MHz": 13.5, "highest_NQR_line_MHz": 6.97}, "S2": {"Vzz_1e21_V_per_m2": -3.79, "asymmetry": 0.13, "isotope": "33S", "quadrupole_coupling_size_MHz": 6.36, "highest_NQR_line_MHz": 3.19}, "S3": {"Vzz_1e21_V_per_m2": -7.68, "asymmetry": 0.29, "isotope": "33S", "quadrupole_coupling_size_MHz": 12.9, "highest_NQR_line_MHz": 6.54}, "S4": {"Vzz_1e21_V_per_m2": -2.52, "asymmetry": 0.06, "isotope": "33S", "quadrupole_coupling_size_MHz": 4.23, "highest_NQR_line_MHz": 2.12}}}, "structure": {"cell": {"a": 3.304, "b": 12.213, "c": 5.684}, "sites": [["Mn", "1a", 0, 0, 0], ["Ta", "1c", 0.5, 0, 0.5139], ["Ta", "1d", 0.5, 0.5, 0.8258], ["Nb", "1b", 0, 0.5, 0.3408], ["S", "2g", 0, 0.123, 0.3305], ["S", "2g", 0, 0.3737, 0.9999], ["S", "2h", 0.5, 0.12, 0.8547], ["S", "2h", 0.5, 0.3701, 0.5001]], "relaxed_in": "r²SCAN+rVV10", "starting_structure": "a calculated one, made by putting other elements into a structure from the Materials Project or the Crystallography Open Database and relaxing it with the learned potential PET-OMat"}, "ground_state": {"method": "r²SCAN+rVV10", "program": "dft", "energy_above_hull_meV_per_atom": 69, "magnetic_order": "antiferromagnetic", "kind_of_order_is_decided_in_this_method": false}, "notes_on_the_results": {"notes": ["By Löwdin's projections, Nb's d orbitals hold 4.06 electrons, and dxy + dx²−y² − (dxz + dyz)/2 − dz² is −0.02, with z along the axis of Vzz. These counts move charge from anions to cations, so they compare only between sites with like neighbours, and to about 0.03 electron. A positive imbalance makes Vzz more positive, but uneven p orbitals, which aren't counted, often outweigh it.", "At Mn, Ta1, Ta2, S1, S2, S3 and S4, a coarser mesh of k-points may change the gradient by up to a quarter, or by 0.04 × 10²¹ V/m² where it is small.", "The remaining notes are on the crystal's structure and ground state.", "The magnetic order is undecided, since the lowest states are too close to rank with confidence."]}, "run_times": {"this_property": ["r²SCAN+rVV10 single point with electric field gradients, 2 runs (24 atoms, spin-polarised): 99 s (210 k-points) and 1.8 min (432 k-points) on 16 vCPUs (AMD EPYC).", "r²SCAN+rVV10 single point (24 atoms, 216 k-points, spin-polarised): 75 s on 16 vCPUs (AMD EPYC).", "Together these used 75 vCPU-minutes."]}}